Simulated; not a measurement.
{"formula": "Rb2CaSn2Se4", "space_group": "C2/m", "property": "electric field gradients and quadrupole couplings", "method": {"name": "r²SCAN+rVV10", "program": "dft", "known_error": "In our tests on 74 crystals, 83 quadrupole couplings of various elements lay typically 10% from the measured ones, and within 25% four times in five, though small ones can be far off."}, "notes": ["The gradients are for atoms at rest. Vzz is the tensor's principal value of largest size. A coupling is the size of eQVzz/h, for the isotope's tabulated quadrupole moment Q (Stone, IAEA, INDC(NDS)-0833, 2021). A site's number counts its element's sites in the structure's order.", "Spin–orbit coupling is left out, which can move the gradients at and beside Sn. In our tests it moved some heavy elements' by next to nothing, and Bi's in Bi₂Se₃ by over half."], "caution": "Some of these results are doubtful; see the notes after them.", "structure": {"cell": {"a": 17.512, "b": 4.166, "c": 8.73, "beta": 118.1}, "sites": [["Rb", "4i", 0.1149, 0, 0.545], ["Ca", "2a", 0, 0, 0], ["Sn", "4i", 0.3036, 0, 0.9471], ["Se", "4i", 0.1858, 0, 0.2506], ["Se", "4i", 0.462, 0, 0.2039]], "relaxed_in": "r²SCAN+rVV10", "starting_structure": "a calculated one from the Alexandria database"}, "values": {"sites": {"Rb": {"Vzz_1e21_V_per_m2": -3.63, "asymmetry": 0.5, "Vzz_axis": "along c", "isotope": "87Rb", "quadrupole_coupling_size_MHz": 11.7, "highest_NQR_line_MHz": 6.09}, "Ca": {"Vzz_1e21_V_per_m2": 0.56, "asymmetry": 0.95, "isotope": "43Ca", "quadrupole_coupling_size_MHz": 0.554, "highest_NQR_line_MHz": 0.107}, "Sn": {"Vzz_1e21_V_per_m2": -12.2, "asymmetry": 0.13}, "Se1": {"Vzz_1e21_V_per_m2": -16.4, "asymmetry": 0.81}, "Se2": {"Vzz_1e21_V_per_m2": 23.8, "asymmetry": 0.23}}}, "ground_state": {"method": "r²SCAN+rVV10", "program": "dft", "energy_above_hull_meV_per_atom": 17, "magnetic_order": "none"}, "notes_on_the_results": {"notes": ["Where the asymmetry is near 1, Vzz's sign and axis say little.", "The remaining notes are on the crystal's structure and ground state.", "At its size, the gap in r²SCAN+rVV10 is typically 20 to 40% too narrow, by our tests, and can be under half the real one."]}, "run_times": {"this_property": ["r²SCAN+rVV10 single point with electric field gradients (9 atoms, 135 k-points): 37 s on 4 vCPUs (Intel Xeon)."]}}